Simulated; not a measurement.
{"formula": "Gd3InO6", "space_group": "R-3", "property": "electric field gradients and quadrupole couplings", "method": {"name": "r²SCAN", "program": "dft", "known_error": "In our tests on 74 crystals, none a known magnet or with a U, 83 quadrupole couplings lay typically 10% from the measured ones, but small ones can be far off, and in four salts with nearly degenerate d orbitals Fe's Mössbauer splittings were mostly 1.6 to 3 times too large."}, "notes": ["The gradients are for atoms at rest. Vzz is the tensor's principal value of largest size. A coupling is the size of eQVzz/h, for the isotope's tabulated quadrupole moment Q (Stone, IAEA, INDC(NDS)-0833, 2021). A site's number counts its element's sites in the structure's order.", "Spin–orbit coupling is left out, which can move the gradients at and beside Gd and In. In our tests it moved some heavy elements' by next to nothing, and Bi's in Bi₂Se₃ by over half.", "The gradient at Gd is less sure than the known error says: in our tests on three metals, Gd's was 0.4 to 1.6 times the measured one.", "The gradients are those of the magnetic state, whose order, uneven filling of the orbitals or slight distortion can give a site a gradient or an asymmetry that the structure's symmetry forbids. Where it makes a site's atoms differ, the largest is given. An NQR line leaves out the hyperfine field of that order, which would split it.", "The remaining notes are on the crystal's structure and ground state.", "The gap in r²SCAN is typically 20 to 30% too narrow, by our tests.", "r²SCAN can choose the wrong magnetic order, or give one to a crystal that really has none."], "caution": "The crystal's structure or ground state is in some doubt; see the notes after the results.", "structure": {"cell": {"a": 9.666, "c": 11.167}, "sites": [["Gd", "18f", 0.0404, 0.2665, 0.2062], ["In", "3a", 0, 0, 0], ["In", "3b", 0, 0, 0.5], ["O", "18f", 0.0281, 0.1864, 0.8771], ["O", "18f", 0.0276, 0.2117, 0.4033]], "relaxed_in": "r²SCAN", "starting_structure": "a calculated one from the Materials Project"}, "values": {"sites": {"Gd": {"Vzz_1e21_V_per_m2": -14.7, "asymmetry": 0.45, "isotope": "155Gd", "quadrupole_coupling_size_MHz": 452, "highest_NQR_line_MHz": 234}, "In1": {"Vzz_1e21_V_per_m2": -4.83, "asymmetry": 0.0, "Vzz_axis": "along c", "isotope": "115In", "quadrupole_coupling_size_MHz": 90.2, "highest_NQR_line_MHz": 15.0}, "In2": {"Vzz_1e21_V_per_m2": 7.21, "asymmetry": 0.0, "Vzz_axis": "along c", "isotope": "115In", "quadrupole_coupling_size_MHz": 135, "highest_NQR_line_MHz": 22.4}, "O1": {"Vzz_1e21_V_per_m2": 3.06, "asymmetry": 0.17, "isotope": "17O", "quadrupole_coupling_size_MHz": 1.9, "highest_NQR_line_MHz": 0.566}, "O2": {"Vzz_1e21_V_per_m2": 3.5, "asymmetry": 0.12, "isotope": "17O", "quadrupole_coupling_size_MHz": 2.17, "highest_NQR_line_MHz": 0.649}}}, "ground_state": {"method": "r²SCAN", "program": "dft", "energy_above_hull_meV_per_atom": 8, "magnetic_order": "antiferromagnetic"}, "notes_on_the_results": {"notes": ["By Löwdin's projections, In1's p orbital along the axis of Vzz holds 0.44 electrons, and the two across it 0.42 each on average; In2's p orbital along the axis of Vzz holds 0.39 electrons, and the two across it 0.42 each on average. These counts move charge from anions to cations, so they compare only between sites with like neighbours, and to about 0.03 electron. In our tests an imbalance of under 0.2 electron followed the gradient poorly.", "The remaining notes are on the crystal's structure and ground state.", "Learned potentials relaxed some other structures of this formula and put them higher, and DFT didn't calculate them, so one may still be lower."]}, "run_times": {"this_property": ["r²SCAN single point with electric field gradients (20 atoms, 128 k-points, spin-polarised): 52 s on 16 vCPUs (AMD EPYC).", "r²SCAN single point (20 atoms, 128 k-points, spin-polarised): 47 s on 16 vCPUs (AMD EPYC).", "Together these used 26 vCPU-minutes."]}}